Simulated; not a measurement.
{"formula": "YBiMoO6", "space_group": "P-31c", "property": "electric field gradients and quadrupole couplings", "method": {"name": "r²SCAN", "program": "dft", "known_error": "In our tests on 74 crystals, 83 quadrupole couplings of various elements lay typically 10% from the measured ones, and within 25% four times in five, though small ones can be far off."}, "notes": ["The gradients are for atoms at rest. Vzz is the tensor's principal value of largest size. A coupling is the size of eQVzz/h, for the isotope's tabulated quadrupole moment Q (Stone, IAEA, INDC(NDS)-0833, 2021, and for Bi arXiv:2503.19488). The gradients are calculated with harder PAW data than usual, which can change the gradients at elements other than Bi by about a tenth.", "Spin–orbit coupling is left out, which can move the gradients at and beside Bi. In our tests it moved some heavy elements' by next to nothing, and Bi's in Bi₂Se₃ by over half.", "The remaining notes are on the crystal's structure and ground state.", "The gap in r²SCAN is typically 20 to 30% too narrow, by our tests.", "With spin–orbit coupling a gap in r²SCAN is usually too narrow, so it needn't be nearer the real one than the gap without."], "values": {"sites": {"Y": {"Vzz_1e21_V_per_m2": 7.3, "asymmetry": 0.0}, "Bi": {"Vzz_1e21_V_per_m2": -1.86, "asymmetry": 0.0, "Vzz_axis": "along c", "isotope": "209Bi", "quadrupole_coupling_size_MHz": 19.0, "highest_NQR_line_MHz": 3.17}, "Mo": {"Vzz_1e21_V_per_m2": 2.68, "asymmetry": 0.0, "isotope": "95Mo", "quadrupole_coupling_size_MHz": 1.43, "highest_NQR_line_MHz": 0.428}, "O": {"Vzz_1e21_V_per_m2": 3.85, "asymmetry": 0.27, "isotope": "17O", "quadrupole_coupling_size_MHz": 2.38, "highest_NQR_line_MHz": 0.705}}}, "structure": {"cell": {"a": 5.536, "c": 9.488}, "sites": [["Y", "2c", "1/3", "2/3", 0.25], ["Bi", "2b", 0, 0, 0], ["Mo", "2d", "2/3", "1/3", 0.25], ["O", "12i", 0.0432, 0.38, 0.6369]], "relaxed_in": "r²SCAN", "starting_structure": "a calculated one from the Alexandria database"}, "ground_state": {"method": "r²SCAN", "program": "dft", "energy_above_hull_meV_per_atom": 144, "magnetic_order": "none"}, "notes_on_the_results": {"notes": ["By Löwdin's projections, Bi's p orbital along the axis of Vzz holds 0.49 electrons, and the two across it 0.48 each on average. These counts move charge from anions to cations, so they compare only between sites with like neighbours, and to about 0.03 electron. In our tests an imbalance of under 0.2 electron followed the gradient poorly."]}, "run_times": {"this_property": ["r²SCAN single point with electric field gradients (18 atoms, 196 k-points, 800 eV cutoff): 39 s on 4 vCPUs (AMD EPYC).", "r²SCAN single point (18 atoms, 196 k-points): 16 s on 4 vCPUs (AMD EPYC).", "Together these used 3.7 vCPU-minutes."]}}